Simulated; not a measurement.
{"formula": "VO2", "space_group": "Pnma", "property": "electronic permittivity and Born charges", "method": {"name": "HSE06 perturbation theory, with the ions held, on the structure from r²SCAN+U (U = 1 eV on V), in its magnetic order", "program": "dft", "known_error": "In our tests of HSE06 on 15 magnetic insulators, beside four in which it gave no value or didn't finish, the electronic permittivity was typically 6% from the measured one, and no crystal's mean error was much over 10%, except in two compounds of Eu, whose values were 20 and 51% too high."}, "notes": ["The indices and the reflectance, at normal incidence, hold well below the gap and above the vibrations, and the polarisability is by Clausius and Mossotti's relation. A single permittivity is a mean over directions, and the single index and the reflectance follow from the mean electronic permittivity. The principal indices are listed lowest first, and the birefringence is their spread.", "Tensors have x along a and y in the plane of a and b, and a Born tensor is that of the atom at its site's listed position, with a row for each direction of the field. An element's sites are numbered in the structure's order.", "The structure's stability wasn't tested in HSE06.", "The remaining notes are on the crystal's structure and ground state.", "A crystal with this formula and space group has been made, but this one began from another, predicted structure, and needn't have the same arrangement of atoms.", "r²SCAN+U can choose the wrong magnetic order, or give one to a crystal that really has none.", "A U can give moments to a compound with one d electron that really has none, as it does the metal SrVO₃, and VO₂, whose ions really pair."], "caution": "Some of these results are doubtful; see the notes after them.", "structure": {"cell": {"a": 5.634, "b": 3.65, "c": 8.867}, "sites": [["V", "4c", -0.0284, 0.25, 0.1321], ["O", "4c", 0.203, 0.25, 0.2884], ["O", "4c", 0.4481, 0.25, 0.5818]], "relaxed_in": "r²SCAN+U (U = 1 eV on V)", "starting_structure": "a calculated one from the Alexandria database"}, "values": {"electronic_permittivity": 4.11, "refractive_index": 2.03, "principal_refractive_indices": [1.962, 2.009, 2.106], "birefringence": 0.145, "reflectance_below_the_gap": 0.115, "electronic_polarisability_Å3_per_formula_unit": 5.54, "electronic_permittivity_tensor": [[4.04, 0, 0], [0, 3.85, 0], [0, 0, 4.44]], "born_charges_e": [{"site": "V", "mean": 4.25, "tensor": [[4.12, 0, 0.26], [0, 4.25, 0], [-0.72, 0, 4.37]]}, {"site": "O1", "mean": -2.1, "tensor": [[-3.53, 0, -1.94], [0, -0.69, 0], [-2.21, 0, -2.08]]}, {"site": "O2", "mean": -2.15, "tensor": [[-0.59, 0, 0.05], [0, -3.56, 0], [-0.05, 0, -2.3]]}]}, "measured": ["Measured on VO2 (P21/c): electronic permittivity 9.7.", "Measured on VO2 (P21/c): refractive index 2.51 (at 630 nm)."], "ground_state": {"method": "r²SCAN+U", "program": "dft", "energy_above_hull_meV_per_atom": 29, "magnetic_order": "ferromagnetic"}, "notes_on_the_results": {"notes": ["Where the gap without exact exchange is narrow or closed, as it is here, HSE06's electronic permittivity can be far off.", "The remaining notes are on the crystal's structure and ground state.", "The crystal's relaxation moved far from the starting structure.", "The crystal lies 29 meV per atom above another structure of this formula, one from our own calculations in space group P2_1/c.", "Another structure of this formula, a measured one (COD 3000344) in space group P2_1/c, lies 20 meV per atom below the crystal.", "The gap depends on the magnetic order: on the k-points of the final runs in r²SCAN+U, an order with opposed spins at +13.6 meV per V has a gap about 0.5 eV wider than the given order's."]}, "run_times": {"this_property": ["HSE06 single point (12 atoms, 40 k-points, spin-polarised): 78 s on 16 vCPUs (AMD EPYC).", "HSE06 DFPT permittivity and Born charges with their ground state (12 atoms, 40 k-points, 160-point k-mesh for the field's response in a reduced basis, 384-point k-mesh for the sum of the electric susceptibility, 24-point k-mesh for the exact exchange in that response, spin-polarised): 60 min on 32 vCPUs (AMD EPYC).", "Together these used 32 vCPU-hours."]}}